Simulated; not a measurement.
{"material": "amorphous Mg₀.₈Hf₀.₂O₁.₂ on Si", "family": "amorphous insulators on silicon, germanium and other cubic channels", "design": {"channel": "Si", "host": "Mg", "guest": "Hf", "share": 0.2, "nitrogen": 0}, "what": "one periodic stack of amorphous Mg₀.₈Hf₀.₂O₁.₂ and Si(001), with two interfaces", "formula": "Hf12Mg48O88Si88", "method": "A stack is periodic, with two abrupt interfaces on Si(001), and has no native oxide, interlayer, hydrogen or fixed charge. The insulator has just enough extra anions to take the electrons of the faces' cut bonds. The insulator was melted and quenched between the faces by the learned potential PET-MAD, with every mass set to 25 u, under restraints that keep the channel whole, its back bonds free of anions, the anions apart and the film unpolarised. Then r²SCAN relaxed it for up to about eight steps at one k-point, with the channel's inner planes held, and lined up the two sides by the potentials at their atoms. The insulator's edges are medians over 6 cells of the glass alone, which PET-MAD quenched and r²SCAN relaxed. They are from PBE0 with 1/ε∞ of exact exchange, in one snapshot of PET-MAD's zero-point and 300 K vibrations. The channel's edges are HSE06's at r²SCAN's lattice, with the valence edge raised as spin–orbit coupling raises r²SCAN's. The code is our DFT code, but for the channel's lattice and spin–orbit shift and the glass's ε∞, which are VASP's.", "check_against_measurements": {"summary": "This method failed its check, against internal photoemission from one group on 12 channels and photoemission from seven groups on silicon. Between channels, a change in the insulator's conduction edge over the channel's valence edge was 0.68 eV off (root mean square), where 0.5 was allowed and predicting no change gives 0.70. A change of insulator was 0.69 eV off for electrons, against 0.64, and 0.87 for holes, against 0.92. Without silica, both were about twice as far off as predicting no change. Against internal photoemission, the conduction edges of insulators other than silica lay 0.5 eV too low on silicon, on average, and 0.5 eV too high on germanium. Barriers for holes were 0.7 eV too high on average, and Al₂O₃'s and HfO₂'s on silicon 0.9 to 2.3 eV too high. Nine of the alloy channels weren't compared, SiGe among them. The channel's gap, which the barrier for electrons subtracts, is unchecked, as are the density, the permittivity and the bonds.", "properties": {}}, "caveats": ["The potential feels no long-range field, and it sets where the ions near the interface end up, and so the interface's dipole. Melting eight pairs again in r²SCAN moved their mean barriers by up to 0.7 eV, and the standard errors leave that out.", "A stack has a gap if r²SCAN gives it over 0.3 eV at its one k-point. The others are averaged in, and the mean is unsound if they are the majority.", "By our own rule, a cell is partly crystallised if its cations' strongest Bragg peak is over half a perfect crystal's. Glassy ones have 0.15 to 0.4 of it, and some lie between.", "The hybrid's gaps of these glasses can miss those of real films by about 2 eV either way. Silica's is 9.9 eV against a measured 8.9 (Afanas'ev and Stesmans, 2000)."], "against_photoemission": "This very pair wasn't compared. In the check's MgO on Si, the insulator's conduction edge over the channel's valence edge is 0.80 eV below one group's measured value, and the barrier for holes is 0.31 eV above what follows from that group's gap of the insulator. This design may miss by another amount.", "this_stack": {"electron_barrier_ev": 1.478, "hole_barrier_ev": 3.343, "r2scan_gap_at_one_k_point_ev": 0.793}, "mean_of_all_stacks": {"electron_barrier_ev": 1.344, "hole_barrier_ev": 3.477, "percent_with_a_gap": 100.0}, "partly_crystallised": false, "strongest_bragg_peak_of_the_cations": 0.162, "mean_atom_of_the_channel_faces": {"bonds_to_insulator_anions": 2.062, "bonds_to_insulator_cations": 0.25, "bonds_along_the_face": 0.0, "share_with_under_four_bonds": 0.0}, "largest_force_left_ev_angstrom": 0.104, "quench_ps": 13.8, "structure_from_learned_potential": {"lattice_angstrom": [[10.88, 0.0, 0.0], [0.0, 10.88, 0.0], [0.0, 0.0, 30.795]], "sites_fractional": [["Si", 0.0059, 0.993, 0.4506], ["Si", 0.2231, 0.2227, 0.4459], ["Si", 0.9749, 0.4786, 0.4456], ["Si", 0.2587, 0.7588, 0.4422], ["Si", 0.4759, 0.9775, 0.4405], ["Si", 0.7681, 0.2662, 0.4391], ["Si", 0.4963, 0.49, 0.4389], ["Si", 0.7759, 0.7759, 0.4553], ["Si", 0.1216, 0.3725, 0.4017], ["Si", 0.3703, 0.126, 0.3995], ["Si", 0.1172, 0.8708, 0.4002], ["Si", 0.3693, 0.6183, 0.3977], ["Si", 0.6282, 0.3753, 0.3947], ["Si", 0.8798, 0.1154, 0.4013], ["Si", 0.6294, 0.8675, 0.4034], ["Si", 0.869, 0.628, 0.4036], ["Si", 0.9988, 0.2465, 0.3553], ["Si", 0.2459, 0.9976, 0.3548], ["Si", 0.9957, 0.7456, 0.3555], ["Si", 0.2436, 0.4961, 0.3544], ["Si", 0.4989, 0.2474, 0.3539], ["Si", 0.7485, 0.9972, 0.3563], ["Si", 0.5003, 0.7474, 0.3556], ["Si", 0.7517, 0.5054, 0.3537], ["Si", 0.125, 0.125, 0.3091], ["Si", 0.375, 0.375, 0.3091], ["Si", 0.125, 0.625, 0.3091], ["Si", 0.375, 0.875, 0.3091], ["Si", 0.625, 0.125, 0.3091], ["Si", 0.875, 0.375, 0.3091], ["Si", 0.625, 0.625, 0.3091], ["Si", 0.875, 0.875, 0.3091], ["Si", 0.0, 0.0, 0.265], ["Si", 0.25, 0.25, 0.265], ["Si", 0.0, 0.5, 0.265], ["Si", 0.25, 0.75, 0.265], ["Si", 0.5, 0.0, 0.265], ["Si", 0.75, 0.25, 0.265], ["Si", 0.5, 0.5, 0.265], ["Si", 0.75, 0.75, 0.265], ["Si", 0.125, 0.375, 0.2208], ["Si", 0.375, 0.125, 0.2208], ["Si", 0.125, 0.875, 0.2208], ["Si", 0.375, 0.625, 0.2208], ["Si", 0.625, 0.375, 0.2208], ["Si", 0.875, 0.125, 0.2208], ["Si", 0.625, 0.875, 0.2208], ["Si", 0.875, 0.625, 0.2208], ["Si", 0.0, 0.25, 0.1766], ["Si", 0.25, 0.0, 0.1766], ["Si", 0.0, 0.75, 0.1766], ["Si", 0.25, 0.5, 0.1766], ["Si", 0.5, 0.25, 0.1766], ["Si", 0.75, 0.0, 0.1766], ["Si", 0.5, 0.75, 0.1766], ["Si", 0.75, 0.5, 0.1766], ["Si", 0.125, 0.125, 0.1325], ["Si", 0.375, 0.375, 0.1325], ["Si", 0.125, 0.625, 0.1325], ["Si", 0.375, 0.875, 0.1325], ["Si", 0.625, 0.125, 0.1325], ["Si", 0.875, 0.375, 0.1325], ["Si", 0.625, 0.625, 0.1325], ["Si", 0.875, 0.875, 0.1325], ["Si", 0.0032, 0.9971, 0.0888], ["Si", 0.2546, 0.2515, 0.0893], ["Si", 0.9942, 0.5055, 0.089], ["Si", 0.2551, 0.7511, 0.0858], ["Si", 0.5018, 0.9961, 0.0889], ["Si", 0.7518, 0.252, 0.0901], ["Si", 0.4949, 0.5067, 0.088], ["Si", 0.7514, 0.7522, 0.0872], ["Si", 0.1278, 0.3838, 0.0491], ["Si", 0.3881, 0.1298, 0.0462], ["Si", 0.1351, 0.8847, 0.0425], ["Si", 0.3834, 0.6321, 0.0379], ["Si", 0.6363, 0.3912, 0.0491], ["Si", 0.8781, 0.1262, 0.0475], ["Si", 0.6309, 0.8819, 0.0425], ["Si", 0.8745, 0.6287, 0.0412], ["Si", 0.0197, 0.2408, 0.0086], ["Si", 0.2389, 0.041, 0.0007], ["Si", 0.0172, 0.7472, 0.0016], ["Si", 0.2245, 0.5215, 0.0017], ["Si", 0.5363, 0.2487, 0.0088], ["Si", 0.7388, 0.0317, 0.0003], ["Si", 0.5399, 0.7393, 0.9946], ["Si", 0.7344, 0.5147, 0.9965], ["O", 0.2013, 0.7155, 0.5838], ["Hf", 0.0822, 0.9563, 0.6917], ["Mg", 0.6106, 0.6772, 0.9038], ["O", 0.5008, 0.847, 0.7165], ["Hf", 0.0904, 0.6366, 0.6277], ["Mg", 0.7915, 0.6926, 0.8295], ["Mg", 0.4055, 0.5344, 0.68], ["O", 0.4647, 0.7572, 0.5505], ["O", 0.2165, 0.7054, 0.88], ["O", 0.4563, 0.1969, 0.5669], ["O", 0.7751, 0.987, 0.9518], ["O", 0.1249, 0.1382, 0.9987], ["Mg", 0.2563, 0.3789, 0.6068], ["O", 0.2914, 0.4724, 0.5552], ["O", 0.1095, 0.1203, 0.4537], ["O", 0.8087, 0.4694, 0.5449], ["Hf", 0.3272, 0.0759, 0.5985], ["Mg", 0.4263, 0.5877, 0.5718], ["Mg", 0.5749, 0.0987, 0.7411], ["O", 0.2246, 0.5163, 0.8162], ["O", 0.3594, 0.3977, 0.722], ["Mg", 0.2791, 0.8499, 0.845], ["Mg", 0.2669, 0.7858, 0.7589], ["Mg", 0.6038, 0.1229, 0.525], ["O", 0.7047, 0.4312, 0.6397], ["O", 0.0216, 0.53, 0.8956], ["Hf", 0.8867, 0.9718, 0.5465], ["Mg", 0.3752, 0.9622, 0.6901], ["Mg", 0.4502, 0.3501, 0.7725], ["Mg", 0.3513, 0.615, 0.8463], ["O", 0.1694, 0.4838, 0.6506], ["O", 0.0231, 0.5513, 0.4889], ["O", 0.9581, 0.9254, 0.7421], ["O", 0.7406, 0.0539, 0.7274], ["O", 0.701, 0.8318, 0.8778], ["O", 0.1917, 0.2016, 0.5969], ["Mg", 0.4487, 0.268, 0.6895], ["O", 0.7497, 0.7147, 0.5056], ["O", 0.7106, 0.2136, 0.4845], ["Mg", 0.118, 0.1395, 0.5209], ["O", 0.0856, 0.4093, 0.7343], ["O", 0.3248, 0.2376, 0.7994], ["Mg", 0.2382, 0.4965, 0.7492], ["Mg", 0.8962, 0.8858, 0.9017], ["O", 0.9858, 0.7858, 0.952], ["O", 0.2357, 0.9875, 0.6465], ["O", 0.5773, 0.5828, 0.467], ["O", 0.5408, 0.091, 0.8976], ["O", 0.5746, 0.6139, 0.6998], ["Mg", 0.7546, 0.5818, 0.6874], ["Mg", 0.1071, 0.663, 0.9266], ["O", 0.952, 0.8024, 0.5626], ["O", 0.5857, 0.285, 0.7338], ["Mg", 0.8911, 0.0992, 0.7574], ["Mg", 0.3823, 0.345, 0.5223], ["Hf", 0.4421, 0.1481, 0.8427], ["O", 0.2378, 0.4608, 0.9532], ["Mg", 0.3504, 0.807, 0.6005], ["Mg", 0.1304, 0.8357, 0.5403], ["O", 0.2253, 0.941, 0.7322], ["Mg", 0.6788, 0.3882, 0.7707], ["O", 0.9672, 0.2945, 0.9635], ["Mg", 0.0778, 0.3314, 0.6787], ["O", 0.3107, 0.0197, 0.8559], ["Mg", 0.2119, 0.3302, 0.8379], ["Hf", 0.9754, 0.1771, 0.846], ["Mg", 0.636, 0.8112, 0.5493], ["O", 0.3368, 0.6438, 0.7325], ["Mg", 0.7104, 0.0831, 0.6126], ["O", 0.1432, 0.7924, 0.8042], ["O", 0.6892, 0.7801, 0.7828], ["O", 0.0486, 0.9702, 0.5058], ["O", 0.6552, 0.1623, 0.9883], ["Hf", 0.5217, 0.695, 0.7579], ["O", 0.6351, 0.6233, 0.9805], ["O", 0.8266, 0.267, 0.8813], ["O", 0.4275, 0.6655, 0.6332], ["O", 0.883, 0.0036, 0.6137], ["Mg", 0.6179, 0.9423, 0.918], ["O", 0.2485, 0.2426, 0.4983], ["O", 0.3663, 0.8687, 0.4503], ["Mg", 0.8584, 0.7995, 0.6313], ["O", 0.4654, 0.3046, 0.9673], ["O", 0.0405, 0.7992, 0.6587], ["O", 0.0648, 0.1066, 0.7927], ["O", 0.8681, 0.8925, 0.4703], ["O", 0.1198, 0.234, 0.8869], ["O", 0.7224, 0.5657, 0.8686], ["O", 0.9455, 0.7708, 0.8532], ["Mg", 0.0073, 0.9228, 0.8097], ["O", 0.0201, 0.0102, 0.8793], ["Mg", 0.3859, 0.8698, 0.5126], ["O", 0.7504, 0.7719, 0.6846], ["O", 0.7108, 0.2291, 0.5721], ["O", 0.9015, 0.599, 0.6457], ["Mg", 0.5813, 0.4713, 0.8487], ["O", 0.5436, 0.4585, 0.5565], ["O", 0.6089, 0.1947, 0.6507], ["O", 0.3998, 0.1167, 0.7194], ["O", 0.1245, 0.6354, 0.9908], ["O", 0.0321, 0.3495, 0.8244], ["O", 0.5029, 0.0043, 0.4922], ["O", 0.4644, 0.9303, 0.6307], ["Hf", 0.5711, 0.7726, 0.6566], ["Mg", 0.8288, 0.2856, 0.5266], ["Mg", 0.7136, 0.187, 0.8305], ["Mg", 0.7803, 0.8795, 0.7315], ["O", 0.4225, 0.3877, 0.4652], ["Mg", 0.1674, 0.5729, 0.5286], ["O", 0.9485, 0.3158, 0.6339], ["O", 0.3642, 0.2786, 0.886], ["O", 0.2766, 0.9537, 0.5555], ["O", 0.5752, 0.3049, 0.8264], ["O", 0.4696, 0.553, 0.8893], ["Mg", 0.242, 0.1175, 0.7591], ["O", 0.7691, 0.4365, 0.9536], ["O", 0.8752, 0.3654, 0.4627], ["Mg", 0.7941, 0.2542, 0.9433], ["Hf", 0.5745, 0.3268, 0.6015], ["O", 0.9254, 0.5778, 0.8005], ["O", 0.6894, 0.7627, 0.6061], ["O", 0.7029, 0.9829, 0.5518], ["O", 0.4017, 0.7575, 0.8085], ["Mg", 0.4131, 0.1612, 0.9329], ["Mg", 0.3965, 0.4197, 0.9234], ["Mg", 0.8486, 0.4605, 0.8916], ["O", 0.0508, 0.1384, 0.6858], ["Mg", 0.908, 0.6342, 0.5312], ["Mg", 0.006, 0.1535, 0.6151], ["Mg", 0.6843, 0.9278, 0.8215], ["O", 0.5738, 0.0637, 0.8065], ["O", 0.0206, 0.5482, 0.5759], ["Mg", 0.6603, 0.5378, 0.5172], ["O", 0.2872, 0.0386, 0.9509], ["O", 0.8339, 0.0415, 0.8234], ["O", 0.4196, 0.3734, 0.6372], ["Mg", 0.7159, 0.2998, 0.6885], ["O", 0.526, 0.803, 0.9474], ["O", 0.8293, 0.2683, 0.7873], ["O", 0.7994, 0.4417, 0.727], ["Hf", 0.9441, 0.4138, 0.7721], ["Mg", 0.0897, 0.375, 0.9235], ["O", 0.5497, 0.523, 0.7882], ["Hf", 0.8669, 0.4559, 0.607], ["O", 0.9547, 0.1556, 0.5486], ["Mg", 0.1805, 0.0677, 0.8978], ["Hf", 0.0731, 0.6417, 0.8358], ["O", 0.2223, 0.735, 0.4944]]}, "structure_after_r2scan": {"lattice_angstrom": [[10.88, 0.0, 0.0], [0.0, 10.88, 0.0], [0.0, 0.0, 30.795]], "sites_fractional": [["Si", 0.0038, 0.9915, 0.4481], ["Si", 0.2179, 0.2211, 0.443], ["Si", 0.9718, 0.4786, 0.4428], ["Si", 0.256, 0.7584, 0.4386], ["Si", 0.473, 0.9763, 0.4376], ["Si", 0.7664, 0.2655, 0.4365], ["Si", 0.4964, 0.4862, 0.4355], ["Si", 0.774, 0.7766, 0.4516], ["Si", 0.1203, 0.3731, 0.4002], ["Si", 0.3683, 0.1266, 0.3982], ["Si", 0.1152, 0.8707, 0.3981], ["Si", 0.368, 0.6167, 0.3963], ["Si", 0.6279, 0.3727, 0.3923], ["Si", 0.8781, 0.115, 0.4], ["Si", 0.6275, 0.8679, 0.4015], ["Si", 0.8668, 0.6278, 0.4017], ["Si", 0.9978, 0.2462, 0.3544], ["Si", 0.2457, 0.997, 0.3538], ["Si", 0.9947, 0.7446, 0.3541], ["Si", 0.2431, 0.4952, 0.3532], ["Si", 0.4975, 0.2461, 0.3527], ["Si", 0.7478, 0.9971, 0.355], ["Si", 0.4989, 0.7465, 0.3547], ["Si", 0.7509, 0.5041, 0.3525], ["Si", 0.125, 0.125, 0.3091], ["Si", 0.375, 0.375, 0.3091], ["Si", 0.125, 0.625, 0.3091], ["Si", 0.375, 0.875, 0.3091], ["Si", 0.625, 0.125, 0.3091], ["Si", 0.875, 0.375, 0.3091], ["Si", 0.625, 0.625, 0.3091], ["Si", 0.875, 0.875, 0.3091], ["Si", 0.0, 0.0, 0.265], ["Si", 0.25, 0.25, 0.265], ["Si", 0.0, 0.5, 0.265], ["Si", 0.25, 0.75, 0.265], ["Si", 0.5, 0.0, 0.265], ["Si", 0.75, 0.25, 0.265], ["Si", 0.5, 0.5, 0.265], ["Si", 0.75, 0.75, 0.265], ["Si", 0.125, 0.375, 0.2208], ["Si", 0.375, 0.125, 0.2208], ["Si", 0.125, 0.875, 0.2208], ["Si", 0.375, 0.625, 0.2208], ["Si", 0.625, 0.375, 0.2208], ["Si", 0.875, 0.125, 0.2208], ["Si", 0.625, 0.875, 0.2208], ["Si", 0.875, 0.625, 0.2208], ["Si", 0.0, 0.25, 0.1766], ["Si", 0.25, 0.0, 0.1766], ["Si", 0.0, 0.75, 0.1766], ["Si", 0.25, 0.5, 0.1766], ["Si", 0.5, 0.25, 0.1766], ["Si", 0.75, 0.0, 0.1766], ["Si", 0.5, 0.75, 0.1766], ["Si", 0.75, 0.5, 0.1766], ["Si", 0.125, 0.125, 0.1325], ["Si", 0.375, 0.375, 0.1325], ["Si", 0.125, 0.625, 0.1325], ["Si", 0.375, 0.875, 0.1325], ["Si", 0.625, 0.125, 0.1325], ["Si", 0.875, 0.375, 0.1325], ["Si", 0.625, 0.625, 0.1325], ["Si", 0.875, 0.875, 0.1325], ["Si", 0.0037, 0.9965, 0.0881], ["Si", 0.2546, 0.2508, 0.0886], ["Si", 0.9946, 0.504, 0.0882], ["Si", 0.2547, 0.7504, 0.0853], ["Si", 0.501, 0.9962, 0.088], ["Si", 0.7533, 0.2498, 0.0893], ["Si", 0.4965, 0.5047, 0.0876], ["Si", 0.7513, 0.7513, 0.0865], ["Si", 0.1249, 0.3785, 0.0475], ["Si", 0.3859, 0.1287, 0.0442], ["Si", 0.1348, 0.8839, 0.041], ["Si", 0.3818, 0.6275, 0.0371], ["Si", 0.6363, 0.3876, 0.0479], ["Si", 0.8767, 0.1218, 0.0455], ["Si", 0.6282, 0.8787, 0.0412], ["Si", 0.8731, 0.6267, 0.0399], ["Si", 0.0178, 0.2357, 0.0059], ["Si", 0.237, 0.04, 0.9978], ["Si", 0.0179, 0.7443, 0.0004], ["Si", 0.2221, 0.517, 0.0005], ["Si", 0.5367, 0.2462, 0.0065], ["Si", 0.7372, 0.0254, 0.9976], ["Si", 0.5354, 0.7355, 0.9933], ["Si", 0.731, 0.5135, 0.9948], ["O", 0.1931, 0.7115, 0.5797], ["Hf", 0.0713, 0.956, 0.689], ["Mg", 0.5985, 0.6697, 0.9027], ["O", 0.4893, 0.8428, 0.7127], ["Hf", 0.0816, 0.6361, 0.625], ["Mg", 0.7766, 0.6939, 0.8297], ["Mg", 0.3893, 0.5332, 0.6774], ["O", 0.459, 0.751, 0.5464], ["O", 0.2076, 0.7023, 0.8772], ["O", 0.4507, 0.1907, 0.5633], ["O", 0.772, 0.9771, 0.9488], ["O", 0.1229, 0.1367, 0.9907], ["Mg", 0.2448, 0.3746, 0.6028], ["O", 0.2832, 0.4688, 0.5515], ["O", 0.1039, 0.1204, 0.4499], ["O", 0.8008, 0.4696, 0.5421], ["Hf", 0.323, 0.0707, 0.5957], ["Mg", 0.4179, 0.5832, 0.5695], ["Mg", 0.5624, 0.0974, 0.7386], ["O", 0.2109, 0.5149, 0.813], ["O", 0.3417, 0.3949, 0.7187], ["Mg", 0.2662, 0.8469, 0.8429], ["Mg", 0.2531, 0.7827, 0.7568], ["Mg", 0.5984, 0.1217, 0.5224], ["O", 0.6954, 0.4284, 0.6366], ["O", 0.0154, 0.5259, 0.893], ["Hf", 0.8807, 0.972, 0.5444], ["Mg", 0.3642, 0.9583, 0.6874], ["Mg", 0.4354, 0.3523, 0.7696], ["Mg", 0.3404, 0.6113, 0.8432], ["O", 0.1633, 0.4838, 0.6469], ["O", 0.0185, 0.5512, 0.4861], ["O", 0.9461, 0.925, 0.7384], ["O", 0.7271, 0.0499, 0.724], ["O", 0.6791, 0.8207, 0.8731], ["O", 0.1842, 0.1934, 0.5892], ["Mg", 0.4323, 0.2652, 0.6875], ["O", 0.7455, 0.7179, 0.5016], ["O", 0.7061, 0.2132, 0.4812], ["Mg", 0.1162, 0.1425, 0.5209], ["O", 0.0674, 0.4139, 0.7304], ["O", 0.3144, 0.2365, 0.797], ["Mg", 0.2222, 0.4965, 0.7462], ["Mg", 0.9022, 0.8844, 0.903], ["O", 0.9877, 0.7812, 0.9501], ["O", 0.2282, 0.9816, 0.6426], ["O", 0.5824, 0.5775, 0.4624], ["O", 0.538, 0.0834, 0.8933], ["O", 0.5628, 0.6099, 0.697], ["Mg", 0.7443, 0.5786, 0.6858], ["Mg", 0.1072, 0.6541, 0.9255], ["O", 0.9468, 0.8018, 0.5584], ["O", 0.5699, 0.2844, 0.7308], ["Mg", 0.8725, 0.0941, 0.7573], ["Mg", 0.3791, 0.3443, 0.5192], ["Hf", 0.4321, 0.146, 0.8403], ["O", 0.2324, 0.4597, 0.9507], ["Mg", 0.3426, 0.8038, 0.5971], ["Mg", 0.1252, 0.8356, 0.5372], ["O", 0.2138, 0.9378, 0.7292], ["Mg", 0.6664, 0.3791, 0.7699], ["O", 0.9616, 0.2912, 0.9613], ["Mg", 0.0697, 0.3305, 0.676], ["O", 0.2984, 0.0184, 0.8507], ["Mg", 0.1995, 0.3299, 0.8349], ["Hf", 0.9666, 0.1735, 0.8444], ["Mg", 0.629, 0.8107, 0.5465], ["O", 0.3217, 0.6428, 0.7283], ["Mg", 0.7017, 0.0796, 0.6105], ["O", 0.1293, 0.7891, 0.8017], ["O", 0.6763, 0.7764, 0.7795], ["O", 0.0447, 0.9715, 0.5026], ["O", 0.6526, 0.1557, 0.9846], ["Hf", 0.5095, 0.6924, 0.7553], ["O", 0.6316, 0.6209, 0.9775], ["O", 0.8184, 0.2638, 0.8796], ["O", 0.4184, 0.6617, 0.6296], ["O", 0.8754, 0.0024, 0.6105], ["Mg", 0.612, 0.9337, 0.916], ["O", 0.2445, 0.2428, 0.4947], ["O", 0.3646, 0.8669, 0.446], ["Mg", 0.849, 0.7954, 0.6295], ["O", 0.4707, 0.3025, 0.9638], ["O", 0.0322, 0.8005, 0.6547], ["O", 0.0517, 0.1025, 0.79], ["O", 0.8679, 0.8934, 0.4649], ["O", 0.1119, 0.2345, 0.8838], ["O", 0.7119, 0.5595, 0.8661], ["O", 0.9327, 0.7702, 0.852], ["Mg", 0.9961, 0.9205, 0.8081], ["O", 0.0174, 0.0077, 0.8766], ["Mg", 0.3805, 0.8666, 0.5094], ["O", 0.7398, 0.7689, 0.6819], ["O", 0.7016, 0.2255, 0.5692], ["O", 0.8928, 0.5993, 0.6431], ["Mg", 0.5702, 0.468, 0.8464], ["O", 0.534, 0.4526, 0.5529], ["O", 0.5994, 0.1914, 0.6479], ["O", 0.3869, 0.1127, 0.7167], ["O", 0.1241, 0.6323, 0.9892], ["O", 0.022, 0.3427, 0.8201], ["O", 0.4989, 0.002, 0.4891], ["O", 0.4593, 0.9277, 0.6263], ["Hf", 0.5615, 0.7685, 0.6539], ["Mg", 0.8212, 0.2835, 0.5251], ["Mg", 0.7029, 0.1829, 0.8313], ["Mg", 0.7682, 0.8755, 0.7294], ["O", 0.4207, 0.3844, 0.4615], ["Mg", 0.1596, 0.5743, 0.5277], ["O", 0.9469, 0.3185, 0.6284], ["O", 0.3585, 0.2714, 0.8852], ["O", 0.2731, 0.9496, 0.5522], ["O", 0.5656, 0.302, 0.8237], ["O", 0.458, 0.5485, 0.8863], ["Mg", 0.232, 0.1108, 0.7586], ["O", 0.7646, 0.4364, 0.9513], ["O", 0.8726, 0.3653, 0.4586], ["Mg", 0.7889, 0.2545, 0.9425], ["Hf", 0.5651, 0.3223, 0.5992], ["O", 0.9147, 0.5758, 0.7986], ["O", 0.681, 0.7582, 0.6028], ["O", 0.698, 0.9803, 0.5475], ["O", 0.3881, 0.755, 0.8049], ["Mg", 0.4171, 0.1551, 0.9316], ["Mg", 0.3909, 0.415, 0.9221], ["Mg", 0.8405, 0.4584, 0.8899], ["O", 0.0466, 0.1381, 0.6793], ["Mg", 0.9009, 0.6345, 0.5286], ["Mg", 0.9994, 0.1527, 0.6124], ["Mg", 0.6678, 0.9241, 0.8195], ["O", 0.561, 0.0615, 0.803], ["O", 0.0114, 0.5488, 0.5732], ["Mg", 0.6518, 0.5369, 0.5155], ["O", 0.2883, 0.0329, 0.9479], ["O", 0.8216, 0.0364, 0.8217], ["O", 0.4065, 0.3645, 0.6333], ["Mg", 0.7008, 0.299, 0.6867], ["O", 0.5173, 0.7976, 0.9457], ["O", 0.8151, 0.2646, 0.7853], ["O", 0.7855, 0.4369, 0.7248], ["Hf", 0.9301, 0.4124, 0.77], ["Mg", 0.084, 0.3716, 0.9225], ["O", 0.5332, 0.5199, 0.7857], ["Hf", 0.8577, 0.4567, 0.6045], ["O", 0.947, 0.155, 0.5449], ["Mg", 0.1771, 0.0702, 0.8961], ["Hf", 0.0597, 0.6402, 0.8347], ["O", 0.2185, 0.7352, 0.4903]]}, "definitions": "The barrier for holes is the channel's valence edge less the insulator's, and that for electrons is the insulator's conduction edge less the channel's. By our own rule, the glass's valence edge passes over one filled level for every 20 anions, which in oxides usually puts it 0.2 to 0.7 eV under the highest, and with nitrogen can put it further. Its conduction edge passes over up to as many empty levels that are spread over fewer than ten atoms.", "run_times": ["r²SCAN and HSE06 on the channel's crystal in our DFT code (8 atoms): 26 s on 16 vCPUs (Intel Xeon).", "melt, quench and vibrations of the glass with PET-MAD, 6 runs (121 atoms): 2,111 to 2,794 s each on 4 vCPUs (AMD EPYC).", "r²SCAN relaxation of the glass in our DFT code, 6 runs (121 atoms): 128 to 686 s each on 16 vCPUs (AMD EPYC, Intel Xeon).", "levels of the glass in our DFT code, once with HSE06 and twice with dielectric-dependent PBE0, 6 runs (121 atoms): 360 to 688 s each on 16 vCPUs (AMD EPYC, Intel Xeon).", "melt and quench of the insulator on the channel with PET-MAD, 10 runs (236 atoms): 1,014 to 1,491 s each on 16 vCPUs (AMD EPYC).", "r²SCAN relaxation of the stack in our DFT code, 10 runs (236 atoms): 115 to 279 s each on 16 vCPUs (AMD EPYC, Intel Xeon)."]}